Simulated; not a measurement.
{"formula": "Na2Mg2BiAs", "space_group": "P4mm", "property": "band gap", "method": {"name": "HSE06, without phonons or spin–orbit coupling, but for the values that name the coupling", "program": "dft", "known_error": "In our tests on 56 compounds of Tl, Pb or Bi, HSE06 without spin–orbit coupling missed the measured gap by 0.5 eV on average, and was usually too wide."}, "notes": ["HSE06's band edges were sought on its k-mesh, at points where the ground state's bands lie at or near their edges, and where its own levels pointed to a narrower gap. So a place that symmetry doesn't fix is usually taken from those bands, and is only rough.", "The change that spin–orbit coupling makes to the gap is from HSE06 made self-consistent with it.", "The gap with the coupling is the one to compare with measurement.", "In our tests on 16 gaps under 4 eV, HSE06 with the coupling was 0.2 eV narrower than measured on average, and it can be 1 eV narrower in an ionic crystal.", "Coordinates of k are in the reciprocal axes of the conventional cell.", "The remaining notes are on the crystal's structure and ground state.", "The ground state's two gaps alone don't show whether spin–orbit coupling has inverted the bands."], "caution": "Some of these results are doubtful; see the notes after them.", "structure": {"cell": {"a": 4.534, "c": 7.442}, "sites": [["Na", "1a", 0, 0, 0], ["Na", "1b", 0.5, 0.5, 0.2748], ["Mg", "2c", 0.5, 0, 0.6623], ["Bi", "1a", 0, 0, 0.4175], ["As", "1b", 0.5, 0.5, 0.8653]], "relaxed_in": "r²SCAN+rVV10", "starting_structure": "a calculated one from the Open Quantum Materials Database"}, "values": {"band_gap_eV": 0.88, "gap_type": "indirect", "valence_top_at": "near k = (0.25, 0, 0)", "conduction_bottom_at": "Γ", "least_direct_gap_eV": 0.92, "least_direct_gap_at": "Γ", "band_gap_with_spin_orbit_eV": 0.47, "gap_type_with_spin_orbit": "direct, or nearly so", "least_direct_gap_with_spin_orbit_eV": 0.47}, "ground_state": {"method": "r²SCAN+rVV10", "program": "dft", "energy_above_hull_meV_per_atom": 26, "band_gap_eV": 0.82, "band_gap_with_spin_orbit_eV": 0.45, "magnetic_order": "none"}, "notes_on_the_results": {"notes": ["In so narrow a gap the coupling may have inverted the bands, which this calculation doesn't check."]}, "run_times": {"this_property": ["HSE06 single point with band energies (6 atoms, 108 k-points, bands at 3 k-points): 12 s on 16 vCPUs (Intel Xeon).", "HSE06+SOC single point with band energies (6 atoms, 108 k-points, bands at 1 k-point): 2.4 min on 16 vCPUs (Intel Xeon).", "Together these used 42 vCPU-minutes."]}}